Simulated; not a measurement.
{"formula": "WMoS4", "space_group": "Amm2", "property": "a calculation that gave no result", "of": {"calculation": "the study of a defect in HSE06", "settings": {"put": "Re", "on": "Mo"}}, "method": {"name": "the study of a defect in HSE06, for the crystal as relaxed in r²SCAN+rVV10", "program": "VASP 6.6.1"}, "notes": ["The remaining notes are on the crystal's structure and ground state.", "The gap in r²SCAN+rVV10 is typically 20 to 30% too narrow, by our tests."], "caution": "The crystal's structure or ground state is in some doubt; see the notes after the results.", "structure": {"cell": {"a": 3.179, "b": 12.642, "c": 5.488}, "sites": [["W", "2a", 0, 0, 0], ["Mo", "2b", 0.5, 0, 0.4978], ["S", "4d", 0, 0.1233, 0.3319], ["S", "4e", 0.5, 0.1231, 0.8329]], "relaxed_in": "r²SCAN+rVV10", "starting_structure": "a calculated one from the Open Quantum Materials Database"}, "ground_state": {"method": "r²SCAN+rVV10", "program": "our DFT code", "energy_above_hull_meV_per_atom": 3, "magnetic_order": "none"}, "notes_on_the_results": {"notes": ["Not enough of the hybrid's runs finished soundly to give an energy.", "The remaining notes are on the crystal's structure and ground state.", "The crystal's relaxation moved far from the starting structure."]}, "run_times": {"this_calculation": ["Our DFT code, r²SCAN single point, 2 runs (6 atoms): 4 s (105 k-points) and 7 s (324 k-points) on 4 vCPUs (AMD EPYC).", "Our DFT code, r²SCAN single point with band energies, 4 runs (6 atoms): from 5 s (105 k-points, bands at 39 k-points) to 9 s (243 k-points, bands at 4 k-points) on 4 vCPUs (AMD EPYC), summing to 31 s.", "Our DFT code, HSE06 single point with band energies (6 atoms, 150 k-points, bands at 4 k-points): 50 s on 16 vCPUs (AMD EPYC).", "Our DFT code, r²SCAN DFPT Γ-point phonons, permittivity and Born charges with their ground state (6 atoms, 168 k-points, further k-points of its own for the field's response): 18 s on 16 vCPUs (AMD EPYC).", "pydefect, finite-size charge corrections, 19 runs: 2 to 3 s each on 4 vCPUs, summing to 52 s."]}}